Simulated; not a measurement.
{"formula": "Ta3W2Ru", "space_group": "P4/mmm", "property": "relaxed structure and formation energy", "method": {"name": "r²SCAN", "program": "dft", "known_error": "On alloys and other crystals with few anions or none in our tests, it missed measured formation enthalpies by 0.05 eV per atom and volumes by 1.5% on average. Its competing phases and elements may have used any of our builds. Put on one zero, their energies agreed within 0.13 meV per atom in nine of ten, but about one magnetic run in fifty ended in another state."}, "notes": ["A learned potential took the relaxation's first steps, and DFT finished it. No distortion of lower symmetry was looked for, except any that an order of spins or orbitals brings, so the crystal may be unstable against one.", "The values with spin–orbit coupling rest on a further run, with no atom moved. All the others leave it out.", "The hull is built from a list of measured and predicted phases of these elements, in the same method. Most of those were relaxed by a learned potential and then loosely by DFT, which in a few left the potential's cell as it was.", "In our tests the cohesive energies of 22 transition metals missed by 0.4 eV per atom on average, and a compound carries its elements' errors in proportion.", "The states at the Fermi level are averaged over about 0.1 eV.", "A label such as Ta1 counts that element's sites, in the structure's order.", "The formation energy is relative to bcc Ta, bcc W and hcp Ru.", "Our list of phases has no other structure of this formula, so none was compared."], "structure": {"cell": {"a": 3.2, "c": 9.646}, "sites": [["Ta", "1a", 0, 0, 0], ["Ta", "2g", 0, 0, 0.3343], ["W", "2h", 0.5, 0.5, 0.1693], ["Ru", "1d", 0.5, 0.5, 0.5]], "relaxed_in": "r²SCAN", "before_relaxation": {"source": "a calculated one from the Open Quantum Materials Database", "space_group": "P4/mmm", "cell": {"a": 3.215, "c": 9.686}, "sites": [["Ta", "1a", 0, 0, 0], ["Ta", "2g", 0, 0, 0.3342], ["W", "2h", 0.5, 0.5, 0.1693], ["Ru", "1d", 0.5, 0.5, 0.5]]}}, "values": {"formation_energy_eV_per_atom": -0.254, "energy_above_hull_meV_per_atom": 11, "cohesive_energy_eV_per_atom": 7.94, "band_gap_eV": 0.0, "states_at_fermi_level_per_eV_per_atom": 0.46, "unenhanced_sommerfeld_coefficient_mJ_per_K2_per_mol_of_atoms": 1.08, "density_g_per_cm3": 17.0, "volume_Å3_per_atom": 16.47, "magnetic_order": "none", "formation_energy_with_spin_orbit_eV_per_atom": -0.258, "band_gap_with_spin_orbit_eV": 0.0, "states_at_fermi_level_with_spin_orbit_per_eV_per_atom": 0.45, "dimensions_of_bonding": 3, "is_polar": false, "nearest_neighbours_Å": {"Ta–Ru": 2.77, "Ta–W": 2.77}, "neighbours": {"Ta1": "8 W at 2.79 Å and 6 Ta (4 at 3.20 and 2 at 3.22 Å)", "Ta2": "4 W at 2.77 Å, 4 Ru at 2.77 Å and 6 Ta (5 at 3.20 and 1 at 3.22 Å)", "W": "8 Ta (4 at 2.77 and 4 at 2.79 Å), 1 Ru at 3.19 Å and 5 W (4 at 3.20 and 1 at 3.27 Å)", "Ru": "8 Ta at 2.77 Å, 2 W at 3.19 Å and 4 Ru at 3.20 Å"}, "lowest_mixture_of_other_formulas": [{"formula": "Ta3WRu", "space_group": "Cmcm", "share_of_atoms": 0.417, "formation_energy_eV_per_atom": -0.305, "structure_is_from": "Alexandria"}, {"formula": "Ta2WRu", "space_group": "P4/mmm", "share_of_atoms": 0.333, "formation_energy_eV_per_atom": -0.327, "structure_is_from": "OQMD"}, {"formula": "TaW2", "space_group": "I4/mmm", "share_of_atoms": 0.25, "formation_energy_eV_per_atom": -0.119, "structure_is_from": "OQMD"}], "energy_above_that_mixture_meV_per_atom": 11}, "notes_on_the_results": {"notes": ["The relaxed crystal is itself among the listed phases, one from OQMD.", "No lower state came from starting with parallel or opposed spins."]}, "run_times": {"relaxation_and_ground_state": ["The learned potential PET-MAD, first guess at the structure, which DFT may not use (6 atoms): 9 s on 4 vCPUs (Intel Xeon).", "r²SCAN single point, 13 runs: from 6 s (6 atoms, 100 k-points, spin-polarised) to 25 s (12 atoms, 192 k-points, spin-polarised, light settings) on 4 vCPUs (AMD EPYC), summing to 2.6 min.", "r²SCAN relaxation (6 atoms, 384 k-points, 5 steps): 12 s on 4 vCPUs (AMD EPYC).", "r²SCAN single point with band energies (6 atoms, 432 k-points, bands at 211 k-points): 17 s on 4 vCPUs (AMD EPYC).", "r²SCAN single point with density of states (6 atoms, 243 k-points, 1,944-point k-mesh for the density of states): 11 s on 4 vCPUs (AMD EPYC).", "r²SCAN+SOC single point with density of states (6 atoms, 243 k-points, 1,944-point k-mesh for the density of states): 24 s on 16 vCPUs (AMD EPYC).", "Together these used 20 vCPU-minutes."]}}